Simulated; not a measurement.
{"formula": "Pd2As2O7", "space_group": "C2/c", "property": "spin–orbit splittings at the band edges", "method": {"name": "r²SCAN with spin–orbit coupling", "program": "dft", "known_error": "In our tests on 11 semiconductors with no atom heavier than tellurium, r²SCAN's split-off energies were typically 5% under the measured ones (in Carrier and Wei, arXiv:cond-mat/0403409), while its gaps are usually too narrow, and its spin splittings have had only one test against measurement (Sakano et al., arXiv:1205.3005)."}, "notes": ["The bands, and so the gap, were made self-consistent with spin–orbit coupling, with no atom moved.", "The crystal has an inversion, which with time reversal keeps every level twofold, so no band's spins are split.", "Coordinates of k are in the reciprocal axes of the conventional cell.", "The remaining notes are on the crystal's structure and ground state.", "In our tests on compounds of Rh, Ir, Pd, Pt or Au with oxygen or a halogen, the gap in r²SCAN was typically 30 to 50% narrower than HSE06's, which may itself be too wide."], "structure": {"cell": {"a": 13.492, "b": 5.304, "c": 8.381, "beta": 97.05}, "sites": [["Pd", "4a", 0, 0, 0], ["Pd", "4c", 0.25, 0.25, 0], ["As", "8f", 0.1136, 0.3854, 0.266], ["O", "4e", 0, 0.5507, 0.25], ["O", "8f", 0.1101, 0.2593, 0.0751], ["O", "8f", 0.1147, 0.1767, 0.4152], ["O", "8f", 0.2016, 0.394, 0.7838]], "relaxed_in": "r²SCAN", "starting_structure": "a guess, made by putting other elements into another crystal's structure, and relaxing or resizing it with learned potentials"}, "values": {"r²SCAN_gap_without_the_coupling_eV": 1.16, "r²SCAN_gap_with_the_coupling_eV": 1.12, "valence_top_at": "near k = (1, 0.39, 0)", "conduction_bottom_at": "near k = (0.5, 0, −0.31)", "valence_spin_splitting_meV": 0, "valence_spin_splitting_coefficient_α_eV_Å": 0, "conduction_spin_splitting_meV": 0, "conduction_spin_splitting_coefficient_α_eV_Å": 0}, "ground_state": {"method": "r²SCAN", "program": "dft", "energy_above_hull_meV_per_atom": 52, "magnetic_order": "none"}, "notes_on_the_results": {"notes": ["Without the coupling, neither edge is a threefold level that lies clear of the other bands, so no split-off energy is given."]}, "run_times": {"this_property": ["r²SCAN+SOC single point with band energies (22 atoms, 36 k-points, with a search for the band edges over many further k-points): 28 s on 16 vCPUs (AMD EPYC)."]}}